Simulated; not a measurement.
{"formula": "TlHF3", "space_group": "C2/c", "property": "relaxed structure and formation energy", "method": {"name": "r²SCAN", "program": "our DFT code", "known_error": "On oxides and halides in our tests, it missed measured formation enthalpies by 0.07 eV per atom and volumes by 1% on average. Its competing phases and elements may have used any of our builds. Put on one zero, their energies agreed within 0.13 meV per atom in nine of ten, but about one magnetic run in fifty ended in another state."}, "notes": ["A learned potential took the relaxation's first steps, and DFT finished it. No distortion of lower symmetry was looked for, except any that an order of spins or orbitals brings, so the crystal may be unstable against one.", "The values with spin–orbit coupling rest on a further run, with no atom moved. All the others leave it out. In our tests on six compounds, our DFT code and VASP differed by 0.01 eV per atom on average in the coupling's effect on the formation energy.", "The hull is built from a list of measured and predicted phases of these elements, in the same method. Most of those were relaxed by a learned potential and then loosely by DFT, which in a few left the potential's cell as it was.", "Without spin–orbit coupling, which lowers free atoms of Tl, Pb, Bi and Po, the cohesive energy is too high.", "The formation energy leaves out zero-point energy, which matters with so much hydrogen.", "A label such as Tl1 counts that element's sites, in the structure's order.", "The formation energy is relative to hcp Tl, H₂ molecules and F₂ molecules.", "Our list of phases has no other structure of this formula, so none was compared.", "The gap of a halide in r²SCAN is typically 25 to 35% too narrow, by our tests."], "values": {"formation_energy_eV_per_atom": -1.842, "energy_above_hull_meV_per_atom": 47, "cohesive_energy_eV_per_atom": 3.25, "band_gap_eV": 2.07, "gap_is_direct": false, "least_direct_gap_eV": 2.11, "density_g_per_cm3": 6.6, "volume_Å3_per_atom": 13.21, "magnetic_order": "none", "formation_energy_with_spin_orbit_eV_per_atom": -1.809, "band_gap_with_spin_orbit_eV": 2.06, "least_direct_gap_with_spin_orbit_eV": 2.1, "dimensions_of_bonding": 3, "is_polar": false, "nearest_neighbours_Å": {"H–F": 1.05, "Tl–F": 2.17}, "neighbours": {"Tl1": "4 F (2 at 2.54 and 2 at 2.65 Å) [TlF₄, all to one side, with angles of 60, 75, 80 and 130°]", "Tl2": "8 F at 2.17 to 2.47 Å", "H": "2 F at 1.05 and 1.24 Å (173° apart)", "F1": "1 H at 1.24 Å and 2 Tl at 2.26 and 2.54 Å (Tl–F–Tl 122°)", "F2": "1 H at 1.05 Å and 2 Tl at 2.47 and 2.65 Å (Tl–F–Tl 111°)", "F3": "2 Tl at 2.17 and 2.32 Å (106° apart)"}, "shortest_distances_of_other_pairs_Å": {"Tl–Tl": 3.46}, "lowest_mixture_of_other_formulas": [{"formula": "TlH3F4", "space_group": "R-3c", "share_of_atoms": 0.533, "formation_energy_eV_per_atom": -1.77, "structure_is_by_analogy": true}, {"formula": "Tl2F5", "space_group": "P6_3mc", "share_of_atoms": 0.467, "formation_energy_eV_per_atom": -2.025, "structure_is_by_analogy": true}], "energy_above_that_mixture_meV_per_atom": 47}, "structure": {"cell": {"a": 9.312, "b": 10.395, "c": 5.688, "beta": 106.37}, "sites": [["Tl", "4e", 0, 0.0951, 0.25], ["Tl", "4e", 0, 0.6062, 0.25], ["H", "8f", 0.251, 0.2, 0.778], ["F", "8f", 0.1162, 0.2888, 0.0996], ["F", "8f", 0.1378, 0.202, 0.6766], ["F", "8f", 0.1413, 0.4592, 0.5279]], "relaxed_in": "r²SCAN", "before_relaxation": {"source": "a calculated one from the Alexandria database", "space_group": "C2/c", "cell": {"a": 9.888, "b": 10.425, "c": 5.882, "beta": 110.14}, "sites": [["Tl", "4e", 0, 0.0977, 0.25], ["Tl", "4e", 0, 0.6067, 0.25], ["H", "8f", 0.2483, 0.1993, 0.784], ["F", "8f", 0.1222, 0.2878, 0.1068], ["F", "8f", 0.1332, 0.1955, 0.6892], ["F", "8f", 0.136, 0.4545, 0.5456]]}}, "notes_on_the_results": {"notes": ["Through its 4 F, Tl1 shares edges with 2 Tl. Through its 8 F, Tl2 shares edges with 4 Tl.", "No moments survive from a start with parallel spins.", "The band gap is indirect, from Γ to a point near k = (0.4, 0, −0.01). At their nearest, the two edges' k-points lie 0.28 Å⁻¹ apart. The least direct gap lies at a point near k = (0.23, 0, −0.01). Here k is in the reciprocal axes of the conventional cell."]}, "run_times": {"relaxation_and_ground_state": ["The learned potential PET-MAD, first guess at the structure, which DFT may not use (20 atoms): 11 s on 4 vCPUs (AMD EPYC).", "Our DFT code, r²SCAN single point, 2 runs (20 atoms): 7 s (24 k-points) and 15 s (36 k-points, spin-polarised) on 4 vCPUs (Intel Xeon).", "Our DFT code, r²SCAN relaxation, 2 runs (20 atoms): 14 s (168 k-points, 2 steps) and 20 s (36 k-points, 14 steps) on 16 vCPUs.", "Our DFT code, r²SCAN single point with band energies, 2 runs (20 atoms, 40 k-points): 8 s (bands at 35 k-points) and 9 s (bands at 92 k-points) on 16 vCPUs (Intel Xeon).", "Our DFT code, r²SCAN single point with band energies (20 atoms, 40 k-points, bands at 11 k-points): 9 s on 4 vCPUs (Intel Xeon).", "Our DFT code, r²SCAN+SOC single point with band energies (20 atoms, 24 k-points, bands at 14 k-points): 9 s on 16 vCPUs (Intel Xeon).", "Together these used 19 vCPU-minutes."]}}